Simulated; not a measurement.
{"series": "Se on Si in SiGe", "what_changes": "the dopant's concentration, and with it the shape of its ordered array", "about": "These values are gathered from the members' own records, and the series may have further members that aren't given here. A pair of members is compared in the methods that have both. The methods disagree on it if two put it in opposite orders, each by more than any stated margin, and it's otherwise too close to tell if one is within that margin. Signs are counted likewise. A percentage is null where the mean size is within the margin. Agreement between methods doesn't show that they're right.", "quantities": [{"quantity": "the gap between the cell's own filled and empty bands, at the undoped lattice, in eV", "methods_and_checks": ["Plane-wave PAW calculations in VASP 6.6.1 (our patched build) of ordered supercells with the undoped lattice, on r²SCAN's structures (with rVV10 in a layered host), with no spin–orbit coupling. Our own script unfolds their bands onto the host's. It's over the k-points that were run, and counts the dopant's own bands. It's negative where they overlap, and isn't given where the carriers are clearly free or a band is partly filled."], "members": [{"member": "1.56% of the Si sites (3.7×10²⁰ cm⁻³)", "note": "In HSE06, r²SCAN, TASK and LAK its carriers are neither clearly free nor clearly bound. In HSE06, r²SCAN, TASK and LAK a band edge isn't well defined.", "HSE06": 0.177, "r²SCAN": 0.033, "TASK": 0.106, "LAK": 0.089}, {"member": "3.12% of the Si sites (7.3×10²⁰ cm⁻³)", "note": "In HSE06, r²SCAN, TASK and LAK its carriers are neither clearly free nor clearly bound. In HSE06, r²SCAN, TASK and LAK a band edge isn't well defined.", "HSE06": 0.161, "r²SCAN": -0.081, "TASK": 0.001, "LAK": -0.015}, {"member": "6.25% of the Si sites (1.5×10²¹ cm⁻³)", "note": "In HSE06, r²SCAN, TASK and LAK its carriers are neither clearly free nor clearly bound. In HSE06, r²SCAN, TASK and LAK a band edge isn't well defined.", "HSE06": 0.049, "r²SCAN": -0.026, "TASK": 0.067, "LAK": 0.055}], "agreement": {"margin": 0.01, "all methods": {"on_each_member's_sign": {"agree": 1, "disagree": 2}, "on_each_pair's_order": {"agree": 2, "disagree": 1}}, "r²SCAN against HSE06": {"on_each_member's_sign": {"agree": 1, "disagree": 2}, "on_each_pair's_order": {"agree": 2, "disagree": 1}, "mean_difference": -0.154, "mean_absolute_difference_as_percent_of_the_mean_size": 119.1, "mean_absolute_difference_in_changes_between_members_as_percent_of_their_mean_size": 130.5}, "TASK against HSE06": {"on_each_member's_sign": {"agree": 2, "disagree": 0, "too_close_to_tell": 1}, "on_each_pair's_order": {"agree": 2, "disagree": 1}, "mean_difference": -0.071, "mean_absolute_difference_as_percent_of_the_mean_size": 64.3, "mean_absolute_difference_in_changes_between_members_as_percent_of_their_mean_size": 139.1}, "LAK against HSE06": {"on_each_member's_sign": {"agree": 2, "disagree": 1}, "on_each_pair's_order": {"agree": 2, "disagree": 1}, "mean_difference": -0.086, "mean_absolute_difference_as_percent_of_the_mean_size": 69.8, "mean_absolute_difference_in_changes_between_members_as_percent_of_their_mean_size": 142.2}}}, {"quantity": "the lattice's mean linear strain over the dopants' density, in Å³", "methods_and_checks": ["r²SCAN in VASP 6.6.1 (our patched build): the stress of an ordered supercell, relaxed at the undoped lattice, over the host's stiffness. Against measured lattices, for 17 dopants in Si, Ge, diamond, GaAs, GaSb and two oxides, the median error in the strain over the dopants' density was 0.25 Å³, or 9%, with every sign right, which passed our check. In those oxides, Nb's in SrTiO₃ was 1% too large, and Sn's in In₂O₃ 37% too small. It has no layered host."], "members": [{"member": "1.56% of the Si sites (3.7×10²⁰ cm⁻³)", "note": "In HSE06, r²SCAN, TASK and LAK its carriers are neither clearly free nor clearly bound. In HSE06, r²SCAN, TASK and LAK a band edge isn't well defined.", "r²SCAN": 2.69}, {"member": "3.12% of the Si sites (7.3×10²⁰ cm⁻³)", "note": "In HSE06, r²SCAN, TASK and LAK its carriers are neither clearly free nor clearly bound. In HSE06, r²SCAN, TASK and LAK a band edge isn't well defined.", "r²SCAN": 2.73}, {"member": "6.25% of the Si sites (1.5×10²¹ cm⁻³)", "note": "In HSE06, r²SCAN, TASK and LAK its carriers are neither clearly free nor clearly bound. In HSE06, r²SCAN, TASK and LAK a band edge isn't well defined.", "r²SCAN": 2.77}]}]}